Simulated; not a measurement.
{"series": "Ions by the loss of Et from SnH₃₋ₙEtₙ, in the gas", "what_changes": "the number of H ligands that Et replaces, n", "about": "These values are gathered from the members' own records, and the series may have further members that aren't given here. A pair of members is compared in the methods that have both. The methods disagree on it if two put it in opposite orders, each by more than any stated margin, and it's otherwise too close to tell if one is within that margin. Signs are counted likewise. A percentage is null where the mean size is within the margin. Agreement between methods doesn't show that they're right.", "quantities": [{"quantity": "the threshold at 0 K of dissociative attachment, with the electron on what is lost, in eV", "methods_and_checks": ["A threshold is the least energy that an electron has to bring for the parts at rest, with no barrier or resonance calculated, and a negative one means that the step gives out energy. Single points in PySCF, in a triple-zeta basis with diffuse functions (quadruple zeta for CCSD(T)), on ωB97X-D3(BJ) structures, with a shared spin–orbit shift and, unless the value is vertical, zero-point energy. A member may never have been made. Each ion has the lowest form that any start reached. Other isomers weren't searched for, and may lie lower. Thresholds of attachment aren't checked against measurements."], "members": [{"member": "e⁻ + SnH2Et → SnH2 + C2H5⁻", "ωB97M-V": 1.79, "PBE0-D3(BJ)": 1.95, "r²SCAN-D4": 1.94, "B2GP-PLYP-D3(BJ)": 1.86, "CCSD(T)": 1.77}, {"member": "e⁻ + SnHEt2 → SnHEt + C2H5⁻", "ωB97M-V": 1.78, "PBE0-D3(BJ)": 1.93, "r²SCAN-D4": 1.92, "B2GP-PLYP-D3(BJ)": 1.83, "CCSD(T)": 1.78}, {"member": "e⁻ + SnEt3 → SnEt2 + C2H5⁻", "ωB97M-V": 1.77, "PBE0-D3(BJ)": 1.91, "r²SCAN-D4": 1.89, "B2GP-PLYP-D3(BJ)": 1.81, "CCSD(T)": 1.77}], "agreement": {"margin": 0.05, "all methods": {"on_each_member's_sign": {"agree": 3, "disagree": 0}, "on_each_pair's_order": {"agree": 0, "disagree": 0, "too_close_to_tell": 3}}, "PBE0-D3(BJ) against ωB97M-V": {"on_each_member's_sign": {"agree": 3, "disagree": 0}, "on_each_pair's_order": {"agree": 0, "disagree": 0, "too_close_to_tell": 3}, "mean_difference": 0.15, "mean_absolute_difference_as_percent_of_the_mean_size": 8.4, "mean_absolute_difference_in_changes_between_members_as_percent_of_their_mean_size": null}, "r²SCAN-D4 against ωB97M-V": {"on_each_member's_sign": {"agree": 3, "disagree": 0}, "on_each_pair's_order": {"agree": 0, "disagree": 0, "too_close_to_tell": 3}, "mean_difference": 0.137, "mean_absolute_difference_as_percent_of_the_mean_size": 7.7, "mean_absolute_difference_in_changes_between_members_as_percent_of_their_mean_size": null}, "B2GP-PLYP-D3(BJ) against ωB97M-V": {"on_each_member's_sign": {"agree": 3, "disagree": 0}, "on_each_pair's_order": {"agree": 0, "disagree": 0, "too_close_to_tell": 3}, "mean_difference": 0.0533, "mean_absolute_difference_as_percent_of_the_mean_size": 3.0, "mean_absolute_difference_in_changes_between_members_as_percent_of_their_mean_size": null}, "CCSD(T) against ωB97M-V": {"on_each_member's_sign": {"agree": 3, "disagree": 0}, "on_each_pair's_order": {"agree": 0, "disagree": 0, "too_close_to_tell": 3}, "mean_difference": -0.00667, "mean_absolute_difference_as_percent_of_the_mean_size": 0.4, "mean_absolute_difference_in_changes_between_members_as_percent_of_their_mean_size": null}}}, {"quantity": "the threshold at 0 K of dissociative ionisation, in eV", "methods_and_checks": ["A threshold is the least energy that an electron has to bring for the parts at rest, with no barrier or resonance calculated, and a negative one means that the step gives out energy. Single points in PySCF, in a triple-zeta basis with diffuse functions (quadruple zeta for CCSD(T)), on ωB97X-D3(BJ) structures, with a shared spin–orbit shift and, unless the value is vertical, zero-point energy. A member may never have been made. Each ion has the lowest form that any start reached. Other isomers weren't searched for, and may lie lower. The check that follows covers only the members that are marked as within it. On 16 measured thresholds of dissociative ionisation (of halomethanes, three hydrides and three carbonyls), ωB97M-V is off by a mean of 0.25 eV (2.1%), which passes the limit of 3% that was set beforehand, as do its trends."], "members": [{"member": "e⁻ + SnH2Et → SnH2⁺ (as loosely held pieces) + C2H5 + 2 e⁻", "note": "SnH2⁺ has 2 stretched or broken Sn–H bonds (2.47 Å) and 1 new H–H contact at a bonding distance (0.76 Å). Without the long bonds, its pieces are Sn (Hirshfeld charge +0.86) and H2 (Hirshfeld charge +0.14). So this value isn't comparable with an intact ion's.", "ωB97M-V": 9.26, "PBE0-D3(BJ)": 9.31, "r²SCAN-D4": 9.32, "B2GP-PLYP-D3(BJ)": 9.14, "CCSD(T)": 9.3}, {"member": "e⁻ + SnHEt2 → SnHEt⁺ + C2H5 + 2 e⁻", "ωB97M-V": 9.38, "PBE0-D3(BJ)": 9.29, "r²SCAN-D4": 9.2, "B2GP-PLYP-D3(BJ)": 9.33, "CCSD(T)": 9.5}, {"member": "e⁻ + SnEt3 → SnEt2⁺ + C2H5 + 2 e⁻", "ωB97M-V": 8.9, "PBE0-D3(BJ)": 8.77, "r²SCAN-D4": 8.67, "B2GP-PLYP-D3(BJ)": 8.82, "CCSD(T)": 9.02}], "agreement": {"margin": 0.05, "all methods": {"on_each_member's_sign": {"agree": 3, "disagree": 0}, "on_each_pair's_order": {"agree": 2, "disagree": 1}}, "PBE0-D3(BJ) against ωB97M-V": {"on_each_member's_sign": {"agree": 3, "disagree": 0}, "on_each_pair's_order": {"agree": 2, "disagree": 0, "too_close_to_tell": 1}, "mean_difference": -0.0567, "mean_absolute_difference_as_percent_of_the_mean_size": 1.0, "mean_absolute_difference_in_changes_between_members_as_percent_of_their_mean_size": 37.5}, "r²SCAN-D4 against ωB97M-V": {"on_each_member's_sign": {"agree": 3, "disagree": 0}, "on_each_pair's_order": {"agree": 2, "disagree": 1}, "mean_difference": -0.117, "mean_absolute_difference_as_percent_of_the_mean_size": 1.7, "mean_absolute_difference_in_changes_between_members_as_percent_of_their_mean_size": 60.4}, "B2GP-PLYP-D3(BJ) against ωB97M-V": {"on_each_member's_sign": {"agree": 3, "disagree": 0}, "on_each_pair's_order": {"agree": 3, "disagree": 0}, "mean_difference": -0.0833, "mean_absolute_difference_as_percent_of_the_mean_size": 0.9, "mean_absolute_difference_in_changes_between_members_as_percent_of_their_mean_size": 14.6}, "CCSD(T) against ωB97M-V": {"on_each_member's_sign": {"agree": 3, "disagree": 0}, "on_each_pair's_order": {"agree": 3, "disagree": 0}, "mean_difference": 0.0933, "mean_absolute_difference_as_percent_of_the_mean_size": 1.0, "mean_absolute_difference_in_changes_between_members_as_percent_of_their_mean_size": 16.7}}}, {"quantity": "the threshold at 0 K of dissociative attachment, with the electron on what remains, in eV", "methods_and_checks": ["A threshold is the least energy that an electron has to bring for the parts at rest, with no barrier or resonance calculated, and a negative one means that the step gives out energy. Single points in PySCF, in a triple-zeta basis with diffuse functions (quadruple zeta for CCSD(T)), on ωB97X-D3(BJ) structures, with a shared spin–orbit shift and, unless the value is vertical, zero-point energy. A member may never have been made. Each ion has the lowest form that any start reached. Other isomers weren't searched for, and may lie lower. Thresholds of attachment aren't checked against measurements."], "members": [{"member": "e⁻ + SnH2Et → SnH2⁻ + C2H5", "ωB97M-V": 0.41, "PBE0-D3(BJ)": 0.33, "r²SCAN-D4": 0.16, "B2GP-PLYP-D3(BJ)": 0.41, "CCSD(T)": 0.38}, {"member": "e⁻ + SnHEt2 → SnHEt⁻ + C2H5", "ωB97M-V": 0.58, "PBE0-D3(BJ)": 0.51, "r²SCAN-D4": 0.33, "B2GP-PLYP-D3(BJ)": 0.55, "CCSD(T)": 0.55}, {"member": "e⁻ + SnEt3 → SnEt2⁻ + C2H5", "ωB97M-V": 0.73, "PBE0-D3(BJ)": 0.66, "r²SCAN-D4": 0.48, "B2GP-PLYP-D3(BJ)": 0.67, "CCSD(T)": 0.69}], "agreement": {"margin": 0.05, "all methods": {"on_each_member's_sign": {"agree": 3, "disagree": 0}, "on_each_pair's_order": {"agree": 3, "disagree": 0}}, "PBE0-D3(BJ) against ωB97M-V": {"on_each_member's_sign": {"agree": 3, "disagree": 0}, "on_each_pair's_order": {"agree": 3, "disagree": 0}, "mean_difference": -0.0733, "mean_absolute_difference_as_percent_of_the_mean_size": 12.8, "mean_absolute_difference_in_changes_between_members_as_percent_of_their_mean_size": 3.1}, "r²SCAN-D4 against ωB97M-V": {"on_each_member's_sign": {"agree": 3, "disagree": 0}, "on_each_pair's_order": {"agree": 3, "disagree": 0}, "mean_difference": -0.25, "mean_absolute_difference_as_percent_of_the_mean_size": 43.6, "mean_absolute_difference_in_changes_between_members_as_percent_of_their_mean_size": 0.0}, "B2GP-PLYP-D3(BJ) against ωB97M-V": {"on_each_member's_sign": {"agree": 3, "disagree": 0}, "on_each_pair's_order": {"agree": 3, "disagree": 0}, "mean_difference": -0.03, "mean_absolute_difference_as_percent_of_the_mean_size": 5.2, "mean_absolute_difference_in_changes_between_members_as_percent_of_their_mean_size": 18.7}, "CCSD(T) against ωB97M-V": {"on_each_member's_sign": {"agree": 3, "disagree": 0}, "on_each_pair's_order": {"agree": 3, "disagree": 0}, "mean_difference": -0.0333, "mean_absolute_difference_as_percent_of_the_mean_size": 5.8, "mean_absolute_difference_in_changes_between_members_as_percent_of_their_mean_size": 3.1}}}]}